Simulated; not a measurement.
{"material": "SrSnO₃/YScO₃ on YScO₃(001)", "family": "junctions of perovskite oxides", "design": {"substrate": "YScO3", "face": "001", "first": "SrSnO3", "second": "YScO3"}, "junction": "SrSnO₃/YScO₃ on YScO₃(001)", "structure": "perovskite", "substrate": "YScO₃", "face": "(001)", "method": {"program": "dft", "version": "0.2.0 for most permittivities and relaxations of superlattices", "settings": "PAW at 520 eV. Each layer is relaxed in r²SCAN as a strained bulk crystal. Its band edges are those of a dielectric-dependent hybrid, which is PBE0 with its share of exact exchange set once to the inverse of the layer's electronic permittivity in r²SCAN. r²SCAN adds the shifts from a finer k-mesh and from spin–orbit coupling. The potentials at the atoms of an r²SCAN superlattice line up the two layers, whose middles are held while the interfaces relax, and the barriers are the mean of its two interfaces'."}, "check_against_measurements": {"summary": "The barrier for holes was compared with five measured junctions (Schafranek et al., 2011; Treske et al., 2015; Baniecki et al., 2017; Kim et al., 2019; Hoffmann et al., 2026), which are too few for a verdict. Two of the five are photoemission values that their authors think 0.3 and 0.4 eV too small, and two more junctions were left out since laboratories disagree. Its mean error was 0.58 eV in a value, more than the measured values' mean size of 0.34 eV, and 0.43 eV in a change between two junctions, which beats predicting no change (0.73 eV) only through one of the five. Two barriers calculated as 1.1 eV were measured as 0.16 and 0.30 eV, and one calculated as −0.54 eV as 0.15 eV. HSE06, which hadn't been chosen beforehand, did better on the same five, with 0.37 eV in a value and 0.16 eV in a change. The barrier for electrons did worse than predicting no change, with a mean error of 1.2 eV on six junctions, whose values were derived from valence offsets and gaps, or from tunnelling fits that their authors call underestimates (Kim et al., 2017 and 2019; Cho et al., 2021). Alloys and the gaps are unchecked.", "properties": {"barrier for holes": {"bar": "missed, with too few cases, an error in a change of 0.43 eV, against a bar of 0.35 and 0.73 for predicting no change, and an error in a value of 0.58 eV, against a bar of 0.17", "least_change_taken_as_resolved": "0.75 eV"}}, "failed": {"barrier for electrons": "an error in a change of 0.83 eV, against a bar of 0.13 and 0.27 for predicting no change"}}, "warnings": "An alloy is one small ordered cell, the interfaces are undoped, and the atoms don't vibrate. Whether a layer could be grown, or would relax its strain, separate or take another structure, is untested. Each bulk layer keeps a centre of inversion, so a ferroelectric is calculated unpolarised. The superlattice's free planes can polarise. In five junctions with a titanate, barring their moves in the plane changed the r²SCAN line-up by up to 0.05 eV. Relaxed in the DFT code's r²SCAN, eleven alloys' lattice constants lay from 0.1% below to 0.8% above the interpolated ones, so an alloy's strains can be out by that much. Two B cations in equal amounts are in rock-salt order, whose gap may be far from a random alloy's. The layers share an AO plane at one interface and a BO₂ plane at the other, and the barriers are the mean of the two. Those planes leave no charge even where the cations' valences differ, so any electron gas is left out.", "definitions": "The barrier for electrons is the second layer's conduction edge less the first's, and that for holes is the first's valence edge less the second's. Of the four methods, the last is the result, and the only one that the check against measurements speaks of. The substrate only sets the lattice in the plane. Strain is positive under tension, against a lattice that in an alloy is interpolated linearly between calculated ones.", "barriers_from_the_first_layer_into_the_second_eV": {"r²SCAN": {"electrons": 2.681, "holes": -0.636}, "HSE06": {"electrons": 3.105, "holes": -0.748}, "dielectric-dependent hybrid": {"electrons": 3.037, "holes": -0.908}, "that hybrid with spin–orbit coupling": {"electrons": 3.032, "holes": -0.912}}, "calculated_alignment": "staggered (type II)", "layers": [{"material": "SrSnO₃", "is_an_ordered_model_of_an_alloy": false, "strains_along_the_cell_vectors_in_the_plane_percent": [-2.6, -2.6], "principal_strains_in_the_plane_percent": [-2.6, -2.6], "strain_along_the_growth_percent": 2.92, "mean_bonds_A": {"Sn–O": 2.043}, "mean_B_O_B_angles_degrees": {"in the plane": 154.0, "across the plane": 180.0}, "electronic_permittivity_r2scan": 3.93, "share_of_exact_exchange": 0.255, "orbitals_of_the_edges_r2scan": {"valence": {"O 2p": 0.986, "Sr 4p": 0.009}, "conduction": {"O 2s": 0.256, "O 2p": 0.146, "Sn 5s": 0.51, "Sr 4s": 0.007, "Sr 5s": 0.08}}, "gap_eV": {"r²SCAN": 2.873, "HSE06": 3.815, "dielectric-dependent hybrid": 4.593, "that hybrid with spin–orbit coupling": 4.598}, "structure_before_relaxing_A": {"symbols": ["O", "O", "O", "O", "O", "O", "O", "O", "O", "O", "O", "O", "Sn", "Sn", "Sn", "Sn", "Sr", "Sr", "Sr", "Sr"], "cell": [[5.574, 0.0, 0.0], [0.0, 5.574, 0.0], [0.0, 0.0, 8.223132]], "positions": [[1.25415, 1.53285, -0.205567], [4.04115, 1.25415, 0.205567], [1.53285, 4.31985, -0.205567], [4.31985, 4.04115, 0.205567], [0.278716, 0.0, 2.055783], [2.508284, 2.787, 2.055783], [1.53285, 1.25415, 4.317133], [4.31985, 1.53285, 3.905999], [1.25415, 4.04115, 4.317133], [4.04115, 4.31985, 3.905999], [-0.278716, 0.0, 6.167349], [3.065716, 2.787, 6.167349], [0.0, 0.0, 0.0], [2.787, 2.787, 0.0], [0.0, 0.0, 4.111566], [2.787, 2.787, 4.111566], [2.787, 0.0, 2.055783], [0.0, 2.787, 2.055783], [2.787, 0.0, 6.167349], [0.0, 2.787, 6.167349]]}, "structure_after_relaxing_A": {"symbols": ["O", "O", "O", "O", "O", "O", "O", "O", "O", "O", "O", "O", "Sn", "Sn", "Sn", "Sn", "Sr", "Sr", "Sr", "Sr"], "cell": [[5.574, 0.0, 0.0], [0.0, 5.574, 0.0], [0.0, -0.000236, 8.330391]], "positions": [[1.071771, 1.714981, 8.330255], [3.858771, 1.071783, 0.000136], [1.715229, 4.501981, 8.330255], [4.502229, 3.858783, 0.000136], [9e-05, -5.9e-05, 2.082598], [2.78691, 2.786941, 2.082598], [1.715229, 1.071665, 4.165331], [4.502229, 1.715099, 4.16506], [1.071771, 3.858665, 4.165331], [3.858771, 4.502099, 4.16506], [5.57391, -0.000177, 6.247793], [2.78709, 2.786823, 6.247793], [-0.0, 0.0, -0.0], [2.787, 2.787, -0.0], [-0.0, -0.000118, 4.165196], [2.787, 2.786882, 4.165196], [2.7867, -5.9e-05, 2.082598], [0.0003, 2.786941, 2.082598], [2.7873, -0.000177, 6.247793], [-0.0003, 2.786823, 6.247793]]}}, {"material": "YScO₃", "is_an_ordered_model_of_an_alloy": false, "strains_along_the_cell_vectors_in_the_plane_percent": [0.0, 0.0], "principal_strains_in_the_plane_percent": [0.0, 0.0], "strain_along_the_growth_percent": 0.3, "mean_bonds_A": {"Sc–O": 2.1}, "mean_B_O_B_angles_degrees": {"in the plane": 141.5, "across the plane": 136.8}, "electronic_permittivity_r2scan": 4.35, "share_of_exact_exchange": 0.23, "orbitals_of_the_edges_r2scan": {"valence": {"O 2p": 0.987, "Y 4d": 0.008}, "conduction": {"O 2p": 0.058, "Sc 3d": 0.831, "Y 4d": 0.11}}, "gap_eV": {"r²SCAN": 4.918, "HSE06": 6.171, "dielectric-dependent hybrid": 6.722, "that hybrid with spin–orbit coupling": 6.718}, "structure_before_relaxing_A": {"symbols": ["O", "O", "O", "O", "O", "O", "O", "O", "O", "O", "O", "O", "Sc", "Sc", "Sc", "Sc", "Y", "Y", "Y", "Y"], "cell": [[5.574, 0.0, 0.0], [0.0, 5.574, 0.0], [0.0, 0.0, 7.883]], "positions": [[1.25415, 1.53285, -0.197071], [4.04115, 1.25415, 0.197071], [1.53285, 4.31985, -0.197071], [4.31985, 4.04115, 0.197071], [0.278706, 0.0, 1.97075], [2.508294, 2.787, 1.97075], [1.25415, 1.53285, 4.138571], [4.04115, 1.25415, 3.744429], [1.53285, 4.31985, 4.138571], [4.31985, 4.04115, 3.744429], [-0.278706, 0.0, 5.91225], [3.065706, 2.787, 5.91225], [0.0, 0.0, 0.0], [2.787, 2.787, 0.0], [0.0, 0.0, 3.9415], [2.787, 2.787, 3.9415], [2.787, 0.0, 1.97075], [0.0, 2.787, 1.97075], [2.787, 0.0, 5.91225], [0.0, 2.787, 5.91225]]}, "structure_after_relaxing_A": {"symbols": ["O", "O", "O", "O", "O", "O", "O", "O", "O", "O", "O", "O", "Sc", "Sc", "Sc", "Sc", "Y", "Y", "Y", "Y"], "cell": [[5.574, 0.0, 0.0], [0.0, 5.574, 0.0], [0.0, 0.0, 7.906434]], "positions": [[1.086881, 1.703846, 7.373355], [3.873881, 1.083154, 0.53308], [1.700119, 4.490846, 7.373355], [4.487119, 3.870154, 0.53308], [0.717522, 0.310074, 1.976609], [2.069478, 3.097074, 1.976609], [1.086881, 1.703846, 4.486297], [3.873881, 1.083154, 3.420137], [1.700119, 4.490846, 4.486297], [4.487119, 3.870154, 3.420137], [4.856478, -0.310074, 5.929826], [3.504522, 2.476926, 5.929826], [0.0, 0.0, 0.0], [2.787, 2.787, 0.0], [-0.0, 0.0, 3.953217], [2.787, 2.787, 3.953217], [2.878202, -0.311174, 1.976609], [-0.091202, 2.475826, 1.976609], [2.695798, 0.311174, 5.929826], [0.091202, 3.098174, 5.929826]]}}], "superlattice": {"thicknesses_A": {"SrSnO₃": 22.9, "YScO₃": 25.7}, "atoms_held": [1, 3, 6, 8, 11, 14, 17, 20, 23, 26, 29, 31, 34, 36, 39, 42, 45, 48, 51, 53, 56, 59, 63, 66, 70, 73, 76, 79, 82, 85, 89, 92, 95, 98, 102, 105, 108, 111, 115, 118], "structure_before_relaxing_A": {"symbols": ["O", "O", "O", "O", "O", "O", "O", "O", "O", "O", "O", "O", "O", "O", "O", "O", "O", "O", "O", "O", "O", "O", "O", "O", "O", "O", "O", "O", "O", "O", "O", "O", "O", "Sn", "Sn", "Sn", "Sn", "Sn", "Sn", "Sn", "Sn", "Sn", "Sn", "Sn", "Sr", "Sr", "Sr", "Sr", "Sr", "Sr", "Sr", "Sr", "Sr", "Sr", "Sr", "O", "O", "O", "O", "O", "O", "O", "O", "O", "O", "O", "O", "O", "O", "O", "O", "O", "O", "O", "O", "O", "O", "O", "O", "O", "O", "O", "O", "O", "O", "O", "O", "O", "O", "O", "O", "O", "O", "O", "Sc", "Sc", "Sc", "Sc", "Sc", "Sc", "Sc", "Sc", "Sc", "Sc", "Sc", "Sc", "Sc", "Y", "Y", "Y", "Y", "Y", "Y", "Y", "Y", "Y", "Y", "Y", "Y", "Y"], "cell": [[5.574, 0.0, 0.0], [0.0, 5.574, 0.0], [0.0, -0.000649, 48.604486]], "positions": [[1.071771, 1.714568, 48.60435], [1.071771, 1.714981, 8.330255], [1.071771, 1.714745, 16.660646], [3.858771, 1.071547, 8.330527], [3.858771, 1.071311, 16.660918], [1.715229, 4.501568, 48.60435], [1.715229, 4.501981, 8.330255], [1.715229, 4.501745, 16.660646], [4.502229, 3.858547, 8.330527], [4.502229, 3.858311, 16.660918], [9e-05, 5.573941, 2.082598], [9e-05, 5.573705, 10.412989], [9e-05, 5.573469, 18.74338], [2.78691, 2.786941, 2.082598], [2.78691, 2.786705, 10.412989], [2.78691, 2.786469, 18.74338], [1.715229, 1.071665, 4.165331], [1.715229, 1.071429, 12.495722], [1.715229, 1.071193, 20.826113], [4.502229, 1.715099, 4.16506], [4.502229, 1.714863, 12.495451], [4.502229, 1.714627, 20.825842], [1.071771, 3.858665, 4.165331], [1.071771, 3.858429, 12.495722], [1.071771, 3.858193, 20.826113], [3.858771, 4.502099, 4.16506], [3.858771, 4.501863, 12.495451], [3.858771, 4.501627, 20.825842], [5.57391, 5.573823, 6.247793], [5.57391, 5.573587, 14.578184], [2.78709, 2.786823, 6.247793], [2.78709, 2.786587, 14.578184], [2.78709, 2.786351, 22.908575], [-0.0, -0.0, -0.0], [-0.0, 5.573764, 8.330391], [-0.0, 5.573528, 16.660782], [2.787, 2.786764, 8.330391], [2.787, 2.786528, 16.660782], [-0.0, 5.573882, 4.165196], [-0.0, 5.573646, 12.495587], [-0.0, 5.57341, 20.825978], [2.787, 2.786882, 4.165196], [2.787, 2.786646, 12.495587], [2.787, 2.78641, 20.825978], [2.7867, 5.573941, 2.082598], [2.7867, 5.573705, 10.412989], [2.7867, 5.573469, 18.74338], [0.0003, 2.786941, 2.082598], [0.0003, 2.786705, 10.412989], [0.0003, 2.786469, 18.74338], [2.7873, 5.573823, 6.247793], [2.7873, 5.573587, 14.578184], [5.5737, 2.786823, 6.247793], [5.5737, 2.786587, 14.578184], [5.5737, 2.786351, 22.908575], [1.086881, 1.703197, 24.352104], [1.086881, 1.703197, 32.258538], [1.086881, 1.703197, 40.164972], [3.873881, 1.082505, 25.418263], [3.873881, 1.082505, 33.324697], [3.873881, 1.082505, 41.231131], [3.873881, 1.083154, 0.53308], [1.700119, 4.490197, 24.352104], [1.700119, 4.490197, 32.258538], [1.700119, 4.490197, 40.164972], [4.487119, 3.869505, 25.418263], [4.487119, 3.869505, 33.324697], [4.487119, 3.869505, 41.231131], [4.487119, 3.870154, 0.53308], [0.717522, 0.309425, 26.861792], [0.717522, 0.309425, 34.768226], [0.717522, 0.309425, 42.67466], [2.069478, 3.096425, 26.861792], [2.069478, 3.096425, 34.768226], [2.069478, 3.096425, 42.67466], [1.086881, 1.703197, 29.37148], [1.086881, 1.703197, 37.277914], [1.086881, 1.703197, 45.184348], [3.873881, 1.082505, 28.30532], [3.873881, 1.082505, 36.211754], [3.873881, 1.082505, 44.118188], [1.700119, 4.490197, 29.37148], [1.700119, 4.490197, 37.277914], [1.700119, 4.490197, 45.184348], [4.487119, 3.869505, 28.30532], [4.487119, 3.869505, 36.211754], [4.487119, 3.869505, 44.118188], [4.856478, 5.263277, 22.908575], [4.856478, 5.263277, 30.815009], [4.856478, 5.263277, 38.721443], [4.856478, 5.263277, 46.627877], [3.504522, 2.476277, 30.815009], [3.504522, 2.476277, 38.721443], [3.504522, 2.476277, 46.627877], [-0.0, 5.573351, 24.885183], [-0.0, 5.573351, 32.791617], [-0.0, 5.573351, 40.698051], [2.787, 2.786351, 24.885183], [2.787, 2.786351, 32.791617], [2.787, 2.786351, 40.698051], [2.787, 2.787, -0.0], [-0.0, 5.573351, 28.8384], [-0.0, 5.573351, 36.744834], [-0.0, 5.573351, 44.651268], [2.787, 2.786351, 28.8384], [2.787, 2.786351, 36.744834], [2.787, 2.786351, 44.651268], [2.878202, 5.262177, 26.861792], [2.878202, 5.262177, 34.768226], [2.878202, 5.262177, 42.67466], [5.482798, 2.475177, 26.861792], [5.482798, 2.475177, 34.768226], [5.482798, 2.475177, 42.67466], [2.695798, 0.310525, 22.908575], [2.695798, 0.310525, 30.815009], [2.695798, 0.310525, 38.721443], [2.695798, 0.310525, 46.627877], [0.091202, 3.097525, 30.815009], [0.091202, 3.097525, 38.721443], [0.091202, 3.097525, 46.627877]]}, "structure_after_relaxing_A": {"symbols": ["O", "O", "O", "O", "O", "O", "O", "O", "O", "O", "O", "O", "O", "O", "O", "O", "O", "O", "O", "O", "O", "O", "O", "O", "O", "O", "O", "O", "O", "O", "O", "O", "O", "Sn", "Sn", "Sn", "Sn", "Sn", "Sn", "Sn", "Sn", "Sn", "Sn", "Sn", "Sr", "Sr", "Sr", "Sr", "Sr", "Sr", "Sr", "Sr", "Sr", "Sr", "Sr", "O", "O", "O", "O", "O", "O", "O", "O", "O", "O", "O", "O", "O", "O", "O", "O", "O", "O", "O", "O", "O", "O", "O", "O", "O", "O", "O", "O", "O", "O", "O", "O", "O", "O", "O", "O", "O", "O", "O", "Sc", "Sc", "Sc", "Sc", "Sc", "Sc", "Sc", "Sc", "Sc", "Sc", "Sc", "Sc", "Sc", "Y", "Y", "Y", "Y", "Y", "Y", "Y", "Y", "Y", "Y", "Y", "Y", "Y"], "cell": [[5.574, 0.0, 0.0], [0.0, 5.574, 0.0], [0.0, -0.000649, 48.604486]], "positions": [[1.0889, 1.635882, 48.164157], [1.071771, 1.714981, 8.330255], [1.064404, 1.712591, 16.635292], [3.858771, 1.071547, 8.330527], [3.864903, 1.084856, 16.714983], [1.63204, 4.458753, 48.156401], [1.715229, 4.501981, 8.330255], [1.713988, 4.507177, 16.624045], [4.502229, 3.858547, 8.330527], [4.48282, 3.868685, 16.673122], [0.2259, 5.623479, 2.067705], [9e-05, 5.573705, 10.412989], [0.094459, 5.505702, 18.748934], [2.587637, 2.821644, 2.100377], [2.78691, 2.786705, 10.412989], [2.643765, 2.80095, 18.74772], [1.715251, 1.060931, 4.261891], [1.715229, 1.071429, 12.495722], [1.69928, 1.021918, 21.038097], [4.4768, 1.673942, 4.102395], [4.502229, 1.714863, 12.495451], [4.46565, 1.69386, 20.576266], [1.069142, 3.855554, 4.257304], [1.071771, 3.858429, 12.495722], [1.026056, 3.832402, 20.901839], [3.895834, 4.466485, 4.105645], [3.858771, 4.501863, 12.495451], [3.747279, 4.548837, 20.850495], [5.515389, 5.583774, 6.254952], [5.57391, 5.573587, 14.578184], [2.845713, 2.796848, 6.247171], [2.78709, 2.786587, 14.578184], [3.05025, 2.512628, 22.837269], [-0.071109, 0.004302, -0.005692], [0.0, 5.573764, 8.330391], [-0.000224, 5.572436, 16.660682], [2.787, 2.786764, 8.330391], [2.772661, 2.790658, 16.660178], [0.015023, 5.562875, 4.172315], [0.0, 5.573646, 12.495587], [-0.04358, 5.564287, 20.82905], [2.77476, 2.774942, 4.157256], [2.787, 2.786646, 12.495587], [2.76738, 2.783176, 20.827097], [2.759019, 5.527531, 2.142359], [2.7867, 5.573705, 10.412989], [2.758078, 5.596565, 18.766797], [0.04143, 2.736467, 2.133876], [0.0003, 2.786705, 10.412989], [0.010248, 2.811603, 18.699887], [2.809517, 5.544725, 6.252548], [2.7873, 5.573587, 14.578184], [5.553062, 2.758995, 6.250696], [5.5737, 2.786587, 14.578184], [5.52417, 2.851707, 22.910456], [1.001966, 1.780273, 24.699059], [1.086881, 1.703197, 32.258538], [1.089061, 1.70452, 40.162132], [3.857248, 1.049074, 25.201964], [3.873881, 1.082505, 33.324697], [3.884543, 1.098742, 41.235466], [3.761194, 0.964802, 0.214924], [1.854355, 4.603213, 24.382087], [1.700119, 4.490197, 32.258538], [1.69417, 4.490118, 40.160006], [4.486404, 3.879673, 25.348532], [4.487119, 3.869505, 33.324697], [4.472728, 3.888477, 41.241673], [4.607015, 3.774049, 0.214881], [0.737412, 0.256396, 26.882966], [0.717522, 0.309425, 34.768226], [0.737944, 0.324787, 42.67374], [2.096372, 3.13564, 26.877791], [2.069478, 3.096425, 34.768226], [2.051312, 3.110176, 42.676709], [1.134852, 1.681683, 29.377483], [1.086881, 1.703197, 37.277914], [1.09543, 1.692561, 45.236087], [3.927412, 1.122113, 28.200206], [3.873881, 1.082505, 36.211754], [3.896727, 1.105545, 44.10618], [1.690788, 4.463006, 29.410584], [1.700119, 4.490197, 37.277914], [1.700454, 4.490954, 45.220308], [4.497174, 3.891994, 28.259759], [4.487119, 3.869505, 36.211754], [4.478719, 3.888197, 44.121944], [5.156696, 5.59462, 22.849634], [4.850218, 5.263119, 30.808623], [4.856478, 5.263277, 38.721443], [4.896854, 5.305167, 46.60105], [3.528545, 2.468498, 30.807355], [3.504522, 2.476277, 38.721443], [3.455871, 2.508324, 46.603797], [0.115803, 5.542697, 24.917371], [0.0, 5.573351, 32.791617], [0.005511, 5.579644, 40.694626], [2.719667, 2.782217, 24.924873], [2.787, 2.786351, 32.791617], [2.778775, 2.792141, 40.698315], [2.864819, 2.803568, 0.021408], [0.014637, 5.572169, 28.831171], [0.0, 5.573351, 36.744834], [0.031245, 5.576813, 44.630372], [2.823841, 2.801191, 28.832977], [2.787, 2.786351, 36.744834], [2.765815, 2.793549, 44.649468], [2.936939, 5.27366, 26.784706], [2.878202, 5.262177, 34.768226], [2.901649, 5.268685, 42.677531], [5.530247, 2.466543, 26.798698], [5.482798, 2.475177, 34.768226], [5.459639, 2.482559, 42.674167], [2.928621, 0.224582, 22.935132], [2.686315, 0.310651, 30.819418], [2.695798, 0.310525, 38.721443], [2.695355, 0.334146, 46.672127], [0.119313, 3.099479, 30.797642], [0.091202, 3.097525, 38.721443], [0.054662, 3.090367, 46.667842]]}}, "run_times": ["r²SCAN relaxation of a strained layer in the DFT code, 4 runs (20 atoms): 25 to 67 s each on 16 vCPUs (AMD EPYC).", "r²SCAN bands and permittivity of a strained layer in the DFT code, 2 runs (20 atoms): 55 to 109 s each on 16 vCPUs (AMD EPYC).", "r²SCAN, HSE06, dielectric-dependent hybrid and spin–orbit levels of a strained layer in the DFT code, 2 runs (20 atoms): 239 to 269 s each on 16 vCPUs (AMD EPYC).", "r²SCAN relaxation of the superlattice (120 atoms): 242 s on 16 vCPUs (AMD EPYC)."]}